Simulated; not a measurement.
{"formula": "Ba(AsF6)2", "space_group": "P1", "property": "point defect", "of": {"defect": "Ge on As's site", "site": ["As", "1a", 0.9002, 0.6747, 0.7371]}, "method": {"name": "HSE06 supercell at one k-point, with the atoms held where r²SCAN+rVV10 left them after a search in PBEsol, and corrected for its size", "program": "VASP 6.6.1, with our DFT code for the band gap and the permittivities, and pydefect 0.10.1 for the correction"}, "notes": ["Charges from +1 to −1 were calculated, in a supercell of 60 atoms whose images lie 9.8 Å apart. There, at one mean-value k-point, away from Γ, VASP relaxed 14 defect structures with PBEsol, and then, with r²SCAN+rVV10, the best at each charge that the defect held. A relaxation stops, often at its first step in the second functional, once it is predicted to gain under 4 meV more in the first or 8 meV in the second, and that gain is counted. One that runs out of steps may have up to 50 meV left. The size correction (after Kumagai and Oba) uses a static permittivity of 3.8 to 4.9 by axis. Of two sites it is on the one that is lowest at a charge of −1, by 0.03 eV in PBEsol. Its other charges were started only there, and on another site its levels may differ.", "No charge more negative than −1 was calculated, so any level at which this Ge takes electrons into its own s shell is missing. This Ge has no valence electron left to give once the defect's charge is −1, so at +1 the further holes are on the host's atoms. Only the nearest neighbours are listed, so longer bonds may be left out.", "The remaining notes are on the crystal's structure and ground state.", "The gap of a halide in r²SCAN+rVV10 is typically 25 to 35% too narrow, by our tests."], "caution": "Some of these results are doubtful; see the notes after them.", "structure": {"cell": {"a": 4.907, "b": 5.307, "c": 9.556, "alpha": 76.6, "beta": 74.54, "gamma": 62.52}, "sites": [["Ba", "1a", 0, 0, 0], ["As", "1a", 0.4859, 0.5433, 0.2646], ["As", "1a", 0.9002, 0.6747, 0.7371], ["F", "1a", 0.0508, 0.512, 0.9065], ["F", "1a", 0.1001, 0.8836, 0.7138], ["F", "1a", 0.0845, 0.7476, 0.2861], ["F", "1a", 0.2105, 0.407, 0.652], ["F", "1a", 0.4546, 0.4612, 0.0965], ["F", "1a", 0.4509, 0.2412, 0.3538], ["F", "1a", 0.5191, 0.8523, 0.1496], ["F", "1a", 0.5228, 0.6446, 0.4104], ["F", "1a", 0.5892, 0.9331, 0.8489], ["F", "1a", 0.6913, 0.4653, 0.7942], ["F", "1a", 0.7356, 0.8453, 0.5885], ["F", "1a", 0.8889, 0.3548, 0.2093]], "relaxed_in": "r²SCAN+rVV10", "starting_structure": "a guess, made by putting other elements into another crystal's structure, and relaxing or resizing it with learned potentials"}, "values": {"host_band_gap_eV": 8.05, "stable_charges": [1, 0, -1], "further_charges_may_be_stable": true, "transition_levels": [{"charges": "+1/0", "above_valence_band_eV": 0.42, "below_conduction_band_eV": 7.64}, {"charges": "0/-1", "above_valence_band_eV": 2.48, "below_conduction_band_eV": 5.57}]}, "ground_state": {"method": "r²SCAN+rVV10", "program": "our DFT code", "energy_above_hull_meV_per_atom": 0, "magnetic_order": "none"}, "notes_on_the_results": {"notes": ["VASP then ran HSE06 on three of the defect's structures and on the perfect cell, with the atoms held. Those are the states that were stable in r²SCAN or might become so, and the hybrid hasn't tested any other charge. The valence-band top is the perfect cell's highest level, moved by r²SCAN's step from its k-point to the true top, and the gap of 8.1 eV is HSE06's by our DFT code.", "As the Fermi level rises through the gap, the defect's charge goes from +1 to 0, then −1. (+1/0) lies 0.42 eV above the valence-band top and 7.64 eV below the conduction-band bottom. (0/−1) lies 2.48 eV above the valence-band top and 5.57 eV below the conduction-band bottom.", "Counting from the valence-band top, the study from r²SCAN+rVV10's energies, in the same gap, has (+1/0) at 0.61 eV; (0/−1) at 2.57 eV.", "At a charge of −1, it has 6 F at 1.73 to 1.93 Å, where As had 6 F at 1.68 to 1.82 Å. At a charge of 0, with one unpaired electron and 96% of the atoms' spin on two F, it has 6 F at 1.77 to 1.86 Å, where As had 6 F at 1.68 to 1.82 Å, and one F atom has moved 0.7 Å off its site. At a charge of +1, it has 5 F at 1.72 to 1.90 Å, where As had 6 F at 1.68 to 1.82 Å (of which 1 F is now 2.49 Å away), and one F atom has moved 1.8 Å off its site, and two F have formed a bond of 1.64 Å.", "At a charge of +1, HSE06 leaves a force of 1.1 eV/Å, net of any in the perfect cell, on an atom, so that state might gain up to some tenths of an eV by relaxing.", "In the study in r²SCAN, the last hole at a charge of +1 is bound hardly more deeply, if at all, than one that traps itself in the perfect crystal, which gains 1.71 eV with its self-interaction avoided. So it may belong or pass to the host, and that charge may not be stable. HSE06 often makes so wide a gap too narrow, by a few tenths of an eV or, in the widest, by over 2 eV, so levels may lie further from one edge or both than is given, and one just inside the true gap may be missed."], "on_the_method": {"known_error": "Only two deep acceptors' levels were checked, which were 0.06 and 0.13 eV deeper than measured."}}, "run_times": {"this_property": ["Our DFT code, r²SCAN single point (15 atoms, 60 k-points): 22 s on 4 vCPUs (AMD EPYC).", "Our DFT code, r²SCAN single point (15 atoms, 192 k-points): 12 s on 16 vCPUs (AMD EPYC).", "Our DFT code, r²SCAN single point with band energies, 2 runs (15 atoms, 60 k-points): 9 s (bands at 52 k-points) and 17 s (bands at 176 k-points) on 16 vCPUs (AMD EPYC).", "Our DFT code, HSE06 single point with band energies (15 atoms, 24 k-points, bands at 2 k-points): 84 s on 16 vCPUs (AMD EPYC).", "Our DFT code, r²SCAN single point with band energies (15 atoms, 96 k-points, bands at 4 k-points): 11 s on 16 vCPUs (AMD EPYC).", "Our DFT code, r²SCAN DFPT Γ-point phonons, permittivity and Born charges with their ground state (15 atoms, 60 k-points, further k-points of its own for the field's response): 45 s on 16 vCPUs (AMD EPYC).", "pydefect, finite-size charge corrections, 14 runs: 2 to 3 s each on 4 vCPUs, summing to 33 s.", "Its runs, timed or not, include those on the perfect crystal, and the semilocal search for the defect's structures."]}}